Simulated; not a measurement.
{"formula": "RbKAu2S2", "space_group": "Amm2", "property": "relaxed structure and formation energy", "method": {"name": "r²SCAN+rVV10", "program": "our DFT code"}, "notes": ["A learned potential took the relaxation's first steps, and DFT finished it. No distortion of lower symmetry was looked for, except any that an order of spins or orbitals brings, so the crystal may be unstable against one.", "The values with spin–orbit coupling rest on a further run, with no atom moved. All the others leave it out. In our tests on six compounds, our DFT code and VASP differed by 0.01 eV per atom on average in the coupling's effect on the formation energy.", "The hull is built from a list of measured and predicted phases of these elements, in the same method. Most of those were relaxed by a learned potential and then loosely by DFT, which in a few left the potential's cell as it was.", "In our tests the cohesive energies of 22 transition metals missed by 0.4 eV per atom on average, and a compound carries its elements' errors in proportion.", "A label such as S1 counts that element's sites, in the structure's order.", "The formation energy is relative to bcc Rb, bcc K, fcc Au and orthorhombic S₈.", "Our list of phases has no other structure of this formula, so none was compared.", "The gap in r²SCAN+rVV10 is typically 20 to 30% too narrow, by our tests.", "With spin–orbit coupling a gap in r²SCAN+rVV10 is usually too narrow, so it needn't be nearer the real one than the gap without."], "structure": {"cell": {"a": 6.463, "b": 6.405, "c": 8.008}, "sites": [["Rb", "2a", 0, 0, 0], ["K", "2b", 0.5, 0, 0.254], ["Au", "4c", 0.2506, 0, 0.6217], ["S", "2a", 0, 0, 0.4142], ["S", "2b", 0.5, 0, 0.83]], "relaxed_in": "r²SCAN+rVV10", "before_relaxation": {"source": "a calculated one from the Open Quantum Materials Database", "space_group": "Amm2", "cell": {"a": 6.927, "b": 6.528, "c": 8.126}, "sites": [["Rb", "2a", 0, 0, 0], ["K", "2b", 0.5, 0, 0.2548], ["Au", "4c", 0.2508, 0, 0.6252], ["S", "2a", 0, 0, 0.433], ["S", "2b", 0.5, 0, 0.8186]]}}, "values": {"formation_energy_eV_per_atom": -0.843, "energy_above_hull_meV_per_atom": 4, "cohesive_energy_eV_per_atom": 3.43, "band_gap_eV": 2.3, "gap_is_direct": false, "least_direct_gap_eV": 2.55, "density_g_per_cm3": 5.84, "volume_Å3_per_atom": 27.62, "magnetic_order": "none", "formation_energy_with_spin_orbit_eV_per_atom": -0.831, "band_gap_with_spin_orbit_eV": 2.15, "least_direct_gap_with_spin_orbit_eV": 2.39, "dimensions_of_bonding": 3, "is_polar": true, "nearest_neighbours_Å": {"Au–S": 2.32, "K–S": 3.26, "Rb–S": 3.28}, "neighbours": {"Rb": "5 S (2 at 3.28, 1 at 3.32 and 2 at 3.51 Å) and 2 Au at 3.44 Å", "K": "5 S (2 at 3.26, 1 at 3.40 and 2 at 3.48 Å) and 2 Au at 3.36 Å", "Au": "2 S at 2.32 Å (180° apart)", "S1": "2 Au at 2.32 Å (89° apart), 3 Rb (2 at 3.28 and 1 at 3.32 Å) and 2 K at 3.48 Å [distorted SAu₂Rb₃K₂ pentagonal bipyramid]", "S2": "2 Au at 2.32 Å (88° apart), 3 K (2 at 3.26 and 1 at 3.40 Å) and 2 Rb at 3.51 Å [distorted SAu₂K₃Rb₂ pentagonal bipyramid]"}, "shortest_distances_of_other_pairs_Å": {"Au–Au": 3.22, "Rb–K": 3.82}, "lowest_mixture_of_other_formulas": [{"formula": "KAuS", "space_group": "Cmcm", "share_of_atoms": 0.5, "formation_energy_eV_per_atom": -0.842, "structure_is_from": "the Materials Project"}, {"formula": "RbAuS", "space_group": "Cmcm", "share_of_atoms": 0.5, "formation_energy_eV_per_atom": -0.852, "structure_is_from": "the Materials Project"}], "energy_above_that_mixture_meV_per_atom": 4}, "notes_on_the_results": {"notes": ["The relaxed crystal is itself among the listed phases, one from OQMD.", "No moments survive from a start with parallel spins.", "The band gap is indirect, from the zone-boundary point k = (0, 0, 1) to a point near k = (0, 0, 0.11). The least direct gap lies at a point near k = (0, 0, 0.11). Here k is in the reciprocal axes of the conventional cell."], "on_the_method": {"known_error": "On compounds with a large volume per atom in our tests, it missed measured formation enthalpies by 0.06 eV per atom and volumes by 1.7% on average. Its competing phases and elements may have used any of our builds. Put on one zero, their energies agreed within 0.13 meV per atom in nine of ten, but about one magnetic run in fifty ended in another state."}}, "run_times": {"relaxation_and_ground_state": ["The learned potential PET-MAD, first guess at the structure, which DFT may not use (6 atoms): 10 s on 4 vCPUs (Intel Xeon).", "Our DFT code, r²SCAN+rVV10 single point, 3 runs (6 atoms): from 9 s (36 k-points) to 17 s (216 k-points) on 4 vCPUs (Intel Xeon), summing to 42 s.", "Our DFT code, r²SCAN+rVV10 relaxation, 2 runs (6 atoms, 60 k-points): 9 s (2 steps) and 23 s (6 steps) on 4 vCPUs (Intel Xeon).", "Our DFT code, r²SCAN+rVV10 single point with band energies, 4 runs (6 atoms, 60 k-points): from 12 s (bands at 10 k-points) to 27 s (bands at 76 k-points) on 4 vCPUs (Intel Xeon), summing to 71 s.", "Our DFT code, r²SCAN+rVV10+SOC single point with band energies (6 atoms, 36 k-points, bands at 13 k-points): 18 s on 4 vCPUs (Intel Xeon).", "Our DFT code, r²SCAN+rVV10+SOC single point with band energies (6 atoms, 36 k-points, with a search for the band edges over many further k-points): 4 s on 16 vCPUs (AMD EPYC).", "Together these used 13 vCPU-minutes."]}}